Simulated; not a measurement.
{"formula": "CsCe2Br6", "space_group": "P-31m", "property": "electric field gradients and quadrupole couplings", "method": {"name": "r²SCAN+U (U = 1 eV on Ce)", "program": "dft", "known_error": "In our tests on 74 crystals, none a known magnet or with a U, 83 quadrupole couplings lay typically 10% from the measured ones, but small ones can be far off, and in four salts with nearly degenerate d orbitals Fe's Mössbauer splittings were mostly 1.6 to 3 times too large."}, "notes": ["The gradients are for atoms at rest. Vzz is the tensor's principal value of largest size. A coupling is the size of eQVzz/h, for the isotope's tabulated quadrupole moment Q (Stone, IAEA, INDC(NDS)-0833, 2021).", "Spin–orbit coupling is left out, which can move the gradients at and beside Ce. In our tests it moved some heavy elements' by next to nothing, and Bi's in Bi₂Se₃ by over half.", "The remaining notes are on the crystal's structure and ground state.", "In our tests on UO₂, CeO₂ and CeF₃, the gap in r²SCAN+U was about 1 to 3 eV too narrow (against the measured gaps in Chen and Kaltsoyannis, J. Phys. Chem. C 126, 11426, 2022; Lukens et al., Chemical Science, 2023; and Itoh et al., Journal of Luminescence, 2009).", "r²SCAN+U can choose the wrong magnetic order, or give one to a crystal that really has none."], "caution": "The crystal's structure or ground state is in some doubt; see the notes after the results.", "structure": {"cell": {"a": 7.868, "c": 7.747}, "sites": [["Cs", "1a", 0, 0, 0], ["Ce", "2d", "1/3", "2/3", 0.5], ["Br", "6k", 0.3751, 0, 0.2787]], "relaxed_in": "r²SCAN+U (U = 1 eV on Ce)", "starting_structure": "a calculated one from the Alexandria database"}, "values": {"sites": {"Cs": {"Vzz_1e21_V_per_m2": -0.71, "asymmetry": 0.28, "isotope": "133Cs", "quadrupole_coupling_size_MHz": 0.059, "highest_NQR_line_MHz": 0.013}, "Ce": {"Vzz_1e21_V_per_m2": null}, "Br": {"Vzz_1e21_V_per_m2": -5.75, "asymmetry": 0.19, "isotope": "79Br", "quadrupole_coupling_size_MHz": 42.9, "highest_NQR_line_MHz": 21.6}}}, "ground_state": {"method": "r²SCAN+U", "program": "dft", "energy_above_hull_meV_per_atom": 27, "magnetic_order": "ferromagnetic", "kind_of_order_is_decided_in_this_method": false}, "notes_on_the_results": {"notes": ["In 10²¹ V/m², Vzz comes out as +4.95 (asymmetry 0.66) at Ce. That isn't given as a value, since the f shell may be partly filled, and this calculation can't be relied on for which of its orbitals are filled.", "By Löwdin's projections, Br's p orbital along the axis of Vzz holds 1.88 electrons, and the two across it 1.79 each on average. These counts move charge from anions to cations, so they compare only between sites with like neighbours, and to about 0.03 electron. In our tests an imbalance of under 0.2 electron followed the gradient poorly.", "The gradients are those of the magnetic state, whose order, uneven filling of the orbitals or slight distortion can give a site a gradient or an asymmetry that the structure's symmetry forbids. Where it makes a site's atoms differ, the largest is given. Vzz runs from −5.75 to −5.05 at Br. An NQR line leaves out the hyperfine field of that order, which would split it.", "The remaining notes are on the crystal's structure and ground state.", "The magnetic order is undecided, since the lowest states are too close to rank with confidence.", "An order of the f orbitals strains the crystal by up to 0.4% and shifts atoms by up to 0.05 Å, which is averaged out in the structure that is given.", "The electrons with a U may settle in several states, and this is the lowest that a search found in this cell."]}, "run_times": {"this_property": ["r²SCAN+U single point with electric field gradients (9 atoms, 192 k-points, spin-polarised): 2.0 min on 16 vCPUs (Intel Xeon).", "r²SCAN+U single point (9 atoms, 192 k-points, spin-polarised): 3.0 min on 16 vCPUs (Intel Xeon).", "Together these used 79 vCPU-minutes."]}}